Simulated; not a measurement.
{"formula": "YFe2Si2", "space_group": "I4/mmm", "property": "electron–phonon coupling and superconductivity", "method": {"name": "An attempt at harmonic phonons and their coupling to the electrons by linear response in r²SCAN, without spin–orbit coupling, and then at the isotropic Eliashberg equations, with an assumed μ* of 0.13, the conventional value (arXiv:cond-mat/9604124), which we take at the phonons' root mean square energy", "program": "dft", "known_error": "In our tests on 39 superconductors it gave 0.3 to 5.5 times the measured transition temperature, and typically 1.3 times, on 20 its λ was typically 1.5 times the value inferred from experiment, and a few metals that hardly superconduct, or don't, got transitions of up to 12 K."}, "notes": ["The DFT code relaxed the crystal again in r²SCAN, where its volume is 5.5% smaller, its cell's proportions change by 13% and its atoms move by up to 0.24 Å. Linear response gave its harmonic phonons and their coupling to the electrons, on a mesh that stands for a supercell 11 Å wide. The electrons' smearing of 0.4 eV, with which the phonons were calculated, can hide a weak charge-density wave. For the sums over the Fermi surface, the phonons and their coupling were interpolated onto a much denser mesh.", "The remaining notes are on the crystal's structure and ground state.", "r²SCAN can give a metal moments that are too large, or that the real one lacks, and can choose the wrong order."], "caution": "Some of these results are doubtful; see the notes after them.", "values": {"electron_phonon_coupling_lambda": null, "superconducting_temperature_K": null}, "structure": {"cell": {"a": 3.863, "c": 10.454}, "sites": [["Y", "2a", 0, 0, 0], ["Fe", "4d", 0, 0.5, 0.25], ["Si", "4e", 0, 0, 0.3857]], "relaxed_in": "r²SCAN", "starting_structure": "a calculated one from the Materials Project"}, "ground_state": {"method": "r²SCAN", "program": "dft", "energy_above_hull_meV_per_atom": 0, "magnetic_order": "ferromagnetic"}, "notes_on_the_results": {"notes": ["No value is given. The ground state has moments, which a run in PBEsol didn't keep, and this calculation is of the crystal without them.", "The run's numbers follow all the same. They may be far off.", "Coupling: λ = 0.27, with 0.66 states per eV per atom at r²SCAN's Fermi level. The phonons that couple have a logarithmic mean of 24.5 meV and a root mean square of 29.1 meV, so λ⟨ω²⟩ = 224 meV². That product goes inversely as the mass of the atoms that move, so it weighs light atoms most, and compares the strength of scattering only between crystals of like masses. The highest phonon is 54.0 meV.", "Phonons under 23.8 meV give half of λ. By wavevector, the 44% of the zone that couples most strongly gives half. The three lowest of the 15 branches give 27%. By the atoms that move, Y gives 0.07, Fe gives 0.12 and Si gives 0.08.", "Transition: the isotropic Eliashberg equations give none down to 0.1 K with an assumed repulsion of μ* = 0.13, or even 0.10.", "The coupling makes the electrons 1 + λ = 1.27 times as heavy, and with that their heat capacity over the temperature is γ = 9.85 mJ/(mol K²) per formula unit. The bands alone give a plasma energy of E = 3.9 eV and a Fermi speed of v = 0.36 × 10⁶ m/s, in the mean over directions. With no isotropic transition, no gap, penetration depth or coherence length is given.", "With an eighth of the points on the mesh for the Fermi surface, λ comes out 10% higher. That is usually mostly the coarser mesh's own error, and no error bar. The full mesh's density of states is within 3% of the converged one. The phonons' own mesh wasn't refined. At q = (0.5, 0, 0.5) in the reciprocal axes of the cell that is given, where a distortion would double the primitive cell, the phonons are merely interpolated, so an instability there could be missed.", "The remaining notes are on the crystal's structure and ground state.", "Learned potentials relaxed some other structures of this formula and put them higher, and DFT didn't calculate them, so one may still be lower."]}, "run_times": {"this_property": ["r²SCAN single point, 2 runs (5 atoms): 4 s (147 k-points) and 9 s (1,200 k-points) on 4 vCPUs (AMD EPYC).", "r²SCAN relaxation, 2 runs (5 atoms, 512 k-points): 9 s (2 steps) and 15 s (7 steps) on 4 vCPUs (AMD EPYC).", "r²SCAN DFPT electron–phonon coupling with its ground state, Boltzmann resistivity and Eliashberg equations (5 atoms, 432 k-points, 16-point q-mesh, 8,192-point fine k- and q-mesh): 32 min on 16 vCPUs (AMD EPYC).", "Together these used 8.6 vCPU-hours."]}}